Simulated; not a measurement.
{"material": "amorphous Zr₀.₆Hf₀.₄O₂ on Ge", "family": "amorphous insulators on silicon, germanium and other cubic channels", "design": {"channel": "Ge", "host": "Zr", "guest": "Hf", "share": 0.4, "nitrogen": 0}, "what": "one cell of amorphous Zr₀.₆Hf₀.₄O₂", "formula": "Hf13Zr20O66", "method": "Quenched from the melt with the learned potential PET-MAD, which also gave the vibrations, and relaxed with its cell in r²SCAN (our DFT code). The gap with vibrations is from one snapshot, so its difference from the gap at rest is noisy. A gap is at Γ. It passes over one filled level for every 20 anions, and up to as many empty ones that are spread over fewer than ten atoms. The optical permittivity is from r²SCAN in VASP.", "check_against_measurements": {"summary": "This method failed its check, against internal photoemission from one group on 12 channels and photoemission from seven groups on silicon. Between channels, a change in the insulator's conduction edge over the channel's valence edge was 0.68 eV off (root mean square), where 0.5 was allowed and predicting no change gives 0.70. A change of insulator was 0.69 eV off for electrons, against 0.64, and 0.87 for holes, against 0.92. Without silica, both were about twice as far off as predicting no change. Against internal photoemission, the conduction edges of insulators other than silica lay 0.5 eV too low on silicon, on average, and 0.5 eV too high on germanium. Barriers for holes were 0.7 eV too high on average, and Al₂O₃'s and HfO₂'s on silicon 0.9 to 2.3 eV too high. Nine of the alloy channels weren't compared, SiGe among them. The channel's gap, which the barrier for electrons subtracts, is unchecked, as are the density, the permittivity and the bonds.", "properties": {}}, "caveats": ["By our own rule, a cell is partly crystallised if its cations' strongest Bragg peak is over half a perfect crystal's. Glassy ones have 0.15 to 0.4 of it, and some lie between.", "The hybrid's gaps of these glasses can miss those of real films by about 2 eV either way. Silica's is 9.9 eV against a measured 8.9 (Afanas'ev and Stesmans, 2000)."], "quench_ps": 13.8, "partly_crystallised": false, "density_g_cm3": 6.982, "optical_permittivity_zz": 4.487, "gap_ev": {"r2scan": 4.447, "hse06": 5.57, "dielectric_dependent_pbe0": 6.076, "dielectric_dependent_pbe0_with_vibrations": 5.86}, "cations": {"Hf": {"anions_around": 6.538, "median_bond_angstrom": 2.108}, "Zr": {"anions_around": 6.85, "median_bond_angstrom": 2.142}}, "largest_force_left_ev_angstrom": 0.045, "structure_from_learned_potential": {"lattice_angstrom": [[10.729, 0.0, 0.0], [0.0, 10.729, 0.0], [0.0, 0.0, 10.729]], "sites_fractional": [["Hf", 0.5844, 0.2908, 0.3408], ["Hf", 0.5825, 0.7481, 0.6736], ["Hf", 0.1244, 0.7995, 0.9439], ["Zr", 0.076, 0.1558, 0.9581], ["Zr", 0.632, 0.9998, 0.1794], ["O", 0.7487, 0.3053, 0.6695], ["O", 0.1967, 0.1771, 0.82], ["Hf", 0.6663, 0.4577, 0.77], ["O", 0.9647, 0.7196, 0.2496], ["O", 0.2356, 0.4833, 0.1624], ["O", 0.6965, 0.642, 0.019], ["O", 0.5304, 0.185, 0.488], ["O", 0.4501, 0.118, 0.7825], ["Hf", 0.076, 0.9265, 0.6579], ["O", 0.4286, 0.6392, 0.0543], ["O", 0.2328, 0.4598, 0.8024], ["O", 0.7287, 0.0884, 0.8105], ["O", 0.4898, 0.1274, 0.2504], ["Zr", 0.2476, 0.6502, 0.6778], ["O", 0.7512, 0.4032, 0.3277], ["O", 0.9153, 0.8395, 0.547], ["O", 0.7089, 0.8855, 0.0227], ["Hf", 0.0372, 0.4332, 0.8318], ["O", 0.1344, 0.5974, 0.3826], ["Zr", 0.0315, 0.4531, 0.4881], ["O", 0.8879, 0.0785, 0.0063], ["Zr", 0.73, 0.9297, 0.4551], ["Zr", 0.6075, 0.1579, 0.6675], ["O", 0.0916, 0.5846, 0.9675], ["O", 0.3211, 0.9204, 0.2912], ["O", 0.7547, 0.8003, 0.7562], ["O", 0.5745, 0.3665, 0.1635], ["O", 0.8304, 0.3104, 0.1116], ["O", 0.1371, 0.9749, 0.0333], ["O", 0.8913, 0.5945, 0.4795], ["Zr", 0.3448, 0.2922, 0.7847], ["Zr", 0.8147, 0.751, 0.136], ["O", 0.7707, 0.0793, 0.5648], ["O", 0.9311, 0.2675, 0.8466], ["O", 0.2085, 0.91, 0.7949], ["Zr", 0.2854, 0.5324, 0.9788], ["O", 0.4074, 0.6501, 0.3375], ["O", 0.066, 0.921, 0.3429], ["O", 0.8911, 0.5597, 0.1023], ["Zr", 0.766, 0.2127, 0.9565], ["Zr", 0.0605, 0.5746, 0.1726], ["Zr", 0.1864, 0.1985, 0.5307], ["O", 0.0602, 0.5708, 0.6554], ["Zr", 0.4216, 0.0344, 0.4206], ["O", 0.5444, 0.4565, 0.4368], ["O", 0.0988, 0.3395, 0.9981], ["Hf", 0.7256, 0.4749, 0.119], ["O", 0.5312, 0.334, 0.7379], ["O", 0.0002, 0.7899, 0.7812], ["O", 0.544, 0.9685, 0.5956], ["O", 0.6981, 0.583, 0.6276], ["O", 0.2434, 0.1405, 0.3568], ["Zr", 0.1652, 0.0094, 0.2234], ["Zr", 0.1885, 0.3053, 0.2305], ["O", 0.5535, 0.6163, 0.8113], ["O", 0.6027, 0.1393, 0.0393], ["O", 0.1906, 0.3659, 0.4238], ["O", 0.2873, 0.0238, 0.5701], ["O", 0.0425, 0.1675, 0.2139], ["O", 0.5217, 0.8625, 0.8252], ["Hf", 0.8849, 0.2561, 0.2829], ["Zr", 0.3668, 0.7578, 0.2008], ["Zr", 0.905, 0.1927, 0.6584], ["O", 0.3355, 0.5307, 0.5791], ["O", 0.9402, 0.8151, 0.0041], ["O", 0.0166, 0.4101, 0.2697], ["O", 0.0571, 0.3308, 0.6504], ["O", 0.4975, 0.8657, 0.1152], ["O", 0.3843, 0.3355, 0.284], ["O", 0.971, 0.0338, 0.7831], ["O", 0.1948, 0.7399, 0.1208], ["O", 0.3907, 0.3677, 0.9649], ["O", 0.7268, 0.1511, 0.2968], ["Zr", 0.8826, 0.6688, 0.675], ["Hf", 0.6999, 0.5702, 0.4255], ["Hf", 0.3546, 0.4898, 0.4039], ["Zr", 0.4491, 0.2433, 0.0962], ["O", 0.266, 0.1775, 0.1066], ["O", 0.1585, 0.7826, 0.5642], ["O", 0.6925, 0.3948, 0.9426], ["O", 0.7798, 0.8999, 0.2673], ["O", 0.9329, 0.287, 0.4655], ["O", 0.2733, 0.6938, 0.8649], ["Hf", 0.5574, 0.7484, 0.9681], ["Hf", 0.8411, 0.9273, 0.8785], ["O", 0.6684, 0.7577, 0.495], ["Hf", 0.0333, 0.7579, 0.4187], ["O", 0.8671, 0.5212, 0.7943], ["Zr", 0.3826, 0.9516, 0.7263], ["O", 0.3981, 0.7705, 0.6395], ["O", 0.6998, 0.6329, 0.2537], ["O", 0.3275, 0.278, 0.6051], ["O", 0.0388, 0.0838, 0.5639], ["O", 0.5681, 0.9376, 0.3544]]}, "structure_after_r2scan": {"lattice_angstrom": [[10.905, -0.11, -0.017], [-0.11, 10.629, -0.106], [-0.017, -0.106, 10.675]], "sites_fractional": [["Hf", 0.6016, 0.2805, 0.3426], ["Hf", 0.5812, 0.7491, 0.6746], ["Hf", 0.1205, 0.7989, 0.9448], ["Zr", 0.0773, 0.1541, 0.95], ["Zr", 0.6307, 0.9972, 0.1789], ["O", 0.7501, 0.3044, 0.6749], ["O", 0.1983, 0.1762, 0.8124], ["Hf", 0.6677, 0.458, 0.7727], ["O", 0.9597, 0.7257, 0.2488], ["O", 0.2283, 0.4961, 0.161], ["O", 0.6901, 0.6378, 0.0229], ["O", 0.534, 0.1855, 0.4908], ["O", 0.4505, 0.1215, 0.7855], ["Hf", 0.0773, 0.9316, 0.6613], ["O", 0.4231, 0.6384, 0.0518], ["O", 0.2307, 0.4558, 0.8018], ["O", 0.7277, 0.0837, 0.812], ["O", 0.4942, 0.1294, 0.2524], ["Zr", 0.2444, 0.6566, 0.6775], ["O", 0.7582, 0.4001, 0.3331], ["O", 0.9144, 0.8426, 0.5469], ["O", 0.7084, 0.8836, 0.0219], ["Hf", 0.0359, 0.4387, 0.8273], ["O", 0.1186, 0.6031, 0.3781], ["Zr", 0.0346, 0.4561, 0.485], ["O", 0.8887, 0.0805, 0.0062], ["Zr", 0.7289, 0.9286, 0.4537], ["Zr", 0.6096, 0.1559, 0.6705], ["O", 0.0876, 0.5854, 0.9665], ["O", 0.3256, 0.9176, 0.2903], ["O", 0.7522, 0.8006, 0.7568], ["O", 0.5779, 0.3631, 0.1729], ["O", 0.8286, 0.309, 0.1141], ["O", 0.1315, 0.9776, 0.0266], ["O", 0.8901, 0.5915, 0.4841], ["Zr", 0.3473, 0.2934, 0.7811], ["Zr", 0.8127, 0.7506, 0.1346], ["O", 0.7717, 0.0801, 0.565], ["O", 0.9337, 0.2723, 0.8468], ["O", 0.2094, 0.9069, 0.7943], ["Zr", 0.28, 0.5293, 0.9778], ["O", 0.4022, 0.639, 0.3394], ["O", 0.0745, 0.9271, 0.343], ["O", 0.8879, 0.5588, 0.1017], ["Zr", 0.7666, 0.211, 0.957], ["Zr", 0.0547, 0.5784, 0.1748], ["Zr", 0.1893, 0.1992, 0.5245], ["O", 0.0578, 0.5739, 0.6617], ["Zr", 0.4212, 0.035, 0.4209], ["O", 0.5493, 0.4487, 0.4383], ["O", 0.1065, 0.3371, 0.0036], ["Hf", 0.7253, 0.4727, 0.1217], ["O", 0.5322, 0.3358, 0.735], ["O", 0.9947, 0.7974, 0.7826], ["O", 0.5444, 0.9681, 0.6018], ["O", 0.6978, 0.5824, 0.6288], ["O", 0.2532, 0.1375, 0.3559], ["Zr", 0.1742, 0.0078, 0.2185], ["Zr", 0.1879, 0.3106, 0.215], ["O", 0.5537, 0.6157, 0.8106], ["O", 0.6061, 0.1386, 0.043], ["O", 0.1901, 0.3664, 0.4155], ["O", 0.2913, 0.0264, 0.572], ["O", 0.0484, 0.1645, 0.2163], ["O", 0.5175, 0.8619, 0.8293], ["Hf", 0.8936, 0.2526, 0.2794], ["Zr", 0.3639, 0.7491, 0.2037], ["Zr", 0.907, 0.1961, 0.6552], ["O", 0.3209, 0.5326, 0.5757], ["O", 0.9374, 0.8142, 0.005], ["O", 0.0147, 0.4094, 0.2661], ["O", 0.0574, 0.3344, 0.6482], ["O", 0.4985, 0.8595, 0.1211], ["O", 0.3739, 0.3386, 0.2639], ["O", 0.9709, 0.0393, 0.7839], ["O", 0.1916, 0.7512, 0.1242], ["O", 0.3896, 0.3668, 0.966], ["O", 0.7338, 0.1462, 0.2982], ["Zr", 0.8803, 0.6698, 0.6756], ["Hf", 0.7045, 0.5658, 0.4282], ["Hf", 0.3669, 0.4751, 0.4084], ["Zr", 0.4492, 0.2427, 0.0975], ["O", 0.2685, 0.1705, 0.1033], ["O", 0.1543, 0.7857, 0.5646], ["O", 0.6908, 0.3909, 0.9442], ["O", 0.7768, 0.899, 0.2669], ["O", 0.9331, 0.2872, 0.4644], ["O", 0.2679, 0.6934, 0.8677], ["Hf", 0.5561, 0.7464, 0.9694], ["Hf", 0.8428, 0.9271, 0.8797], ["O", 0.6657, 0.7564, 0.4962], ["Hf", 0.0302, 0.7666, 0.4171], ["O", 0.8661, 0.5238, 0.7954], ["Zr", 0.3832, 0.9518, 0.7279], ["O", 0.3981, 0.7699, 0.6402], ["O", 0.7027, 0.6296, 0.2574], ["O", 0.3295, 0.2852, 0.5983], ["O", 0.0426, 0.0864, 0.5646], ["O", 0.5691, 0.9405, 0.3572]]}, "run_times": ["r²SCAN and HSE06 on the channel's crystal in our DFT code (8 atoms): 44 s on 16 vCPUs (Intel Xeon).", "melt, quench and vibrations of the glass with PET-MAD, 6 runs (99 atoms): 1,718 to 1,877 s each on 4 vCPUs (AMD EPYC).", "r²SCAN relaxation of the glass in our DFT code, 6 runs (99 atoms): 141 to 843 s each on 16 vCPUs (AMD EPYC, Intel Xeon).", "levels of the glass in our DFT code, once with HSE06 and twice with dielectric-dependent PBE0, 6 runs (99 atoms): 269 to 452 s each on 16 vCPUs (AMD EPYC).", "melt and quench of the insulator on the channel with PET-MAD, 10 runs (224 atoms): 1,155 to 3,379 s each on 16 vCPUs (AMD EPYC).", "r²SCAN relaxation of the stack in our DFT code, 10 runs (224 atoms): 191 to 580 s each on 16 vCPUs (AMD EPYC, Intel Xeon)."]}